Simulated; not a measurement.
{"formula": "Zr2Se", "space_group": "Pnnm", "property": "electric field gradients and quadrupole couplings", "method": {"name": "r²SCAN", "program": "dft", "known_error": "In our tests on 74 crystals, 83 quadrupole couplings of various elements lay typically 10% from the measured ones, and within 25% four times in five, though small ones can be far off."}, "notes": ["The gradients are for atoms at rest. Vzz is the tensor's principal value of largest size. A coupling is the size of eQVzz/h, for the isotope's tabulated quadrupole moment Q (Stone, IAEA, INDC(NDS)-0833, 2021). A site's number counts its element's sites in the structure's order."], "caution": "Some of these results are doubtful; see the notes after them.", "structure": {"cell": {"a": 12.695, "b": 15.857, "c": 3.624}, "sites": [["Zr", "4g", 0.0322, 0.1105, 0], ["Zr", "4g", 0.0843, 0.5805, 0], ["Zr", "4g", 0.3002, 0.7038, 0], ["Zr", "4g", 0.3509, 0.4767, 0], ["Zr", "4g", 0.378, 0.9236, 0], ["Zr", "4g", 0.4213, 0.247, 0], ["Se", "4g", 0.078, 0.293, 0], ["Se", "4g", 0.1833, 0.8491, 0], ["Se", "4g", 0.2534, 0.0801, 0]], "relaxed_in": "r²SCAN", "starting_structure": "a measured one from the Crystallography Open Database"}, "values": {"sites": {"Zr1": {"Vzz_1e21_V_per_m2": -10.7, "asymmetry": 0.42, "Vzz_axis": "along c", "isotope": "91Zr", "quadrupole_coupling_size_MHz": 45.6, "highest_NQR_line_MHz": 13.2}, "Zr2": {"Vzz_1e21_V_per_m2": -7.85, "asymmetry": 0.59, "Vzz_axis": "at 67° to its shortest bond (to Se)", "isotope": "91Zr", "quadrupole_coupling_size_MHz": 33.4, "highest_NQR_line_MHz": 9.46}, "Zr3": {"Vzz_1e21_V_per_m2": -6.07, "asymmetry": 0.21, "Vzz_axis": "at 39° to its shortest bond (to Se)", "isotope": "91Zr", "quadrupole_coupling_size_MHz": 25.8, "highest_NQR_line_MHz": 7.68}, "Zr4": {"Vzz_1e21_V_per_m2": -4.72, "asymmetry": 0.29, "Vzz_axis": "at 64° to its shortest bond (to Se)", "isotope": "91Zr", "quadrupole_coupling_size_MHz": 20.1, "highest_NQR_line_MHz": 5.93}, "Zr5": {"Vzz_1e21_V_per_m2": 6.71, "asymmetry": 0.3, "Vzz_axis": "towards a neighbouring Se", "isotope": "91Zr", "quadrupole_coupling_size_MHz": 28.5, "highest_NQR_line_MHz": 8.41}, "Zr6": {"Vzz_1e21_V_per_m2": -3.03, "asymmetry": 0.05, "Vzz_axis": "at 75° to its shortest bond (to Se)", "isotope": "91Zr", "quadrupole_coupling_size_MHz": 12.9, "highest_NQR_line_MHz": 3.86}, "Se1": {"Vzz_1e21_V_per_m2": 5.08, "asymmetry": 0.38}, "Se2": {"Vzz_1e21_V_per_m2": -3.4, "asymmetry": 0.36}, "Se3": {"Vzz_1e21_V_per_m2": -4.69, "asymmetry": 0.32}}}, "ground_state": {"method": "r²SCAN", "program": "dft", "energy_above_hull_meV_per_atom": 0, "magnetic_order": "none"}, "notes_on_the_results": {"notes": ["At Se1, Se2 and Se3, a coarser mesh of k-points may change the gradient by up to a quarter, or by 0.04 × 10²¹ V/m² where it is small.", "The remaining notes are on the crystal's structure and ground state.", "Learned potentials relaxed some other structures of this formula and put them higher, and DFT didn't calculate them, so one may still be lower."]}, "run_times": {"this_property": ["r²SCAN single point with electric field gradients, 2 runs (36 atoms): 27 s (84 k-points) and 35 s (144 k-points) on 16 vCPUs (AMD EPYC)."]}}